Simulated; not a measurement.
{"formula": "Rb4Br3F", "space_group": "P2/c", "property": "refractive index and optical absorption", "method": {"name": "r²SCAN+rVV10 by independent particles, moved to HSE06's gap, without excitons, local fields, phonons or spin–orbit coupling", "program": "dft", "known_error": "In our tests on 54 crystals with direct gaps over 1.2 eV, it missed the refractive index measured below the gap by 3% on average, while Abbe numbers were about a quarter too high, and absorption near the edge was often only half the measured."}, "notes": ["The onsets rest on HSE06's gap, which is too narrow in such halides, and leave out excitons, which lower a real edge and so take back part of that error. In our tests on five, that gap lay from 1.5 eV under the measured edge of absorption to 0.3 above it.", "The remaining notes are on the crystal's structure and ground state.", "The gap of a halide in r²SCAN+rVV10 is typically 25 to 35% too narrow, by our tests."], "caution": "Some of these results are doubtful; see the notes after them.", "structure": {"cell": {"a": 8.089, "b": 9.334, "c": 7.951, "beta": 109.77}, "sites": [["Rb", "4g", 0.2655, 0.1481, 0.023], ["Rb", "4g", 0.2911, 0.3937, 0.4912], ["Br", "2e", 0, 0.1259, 0.25], ["Br", "2e", 0, 0.6207, 0.25], ["Br", "2f", 0.5, 0.8734, 0.25], ["F", "2f", 0.5, 0.3899, 0.25]], "relaxed_in": "r²SCAN+rVV10", "starting_structure": "a calculated one from the Alexandria database"}, "values": {"refractive_index_at_long_wavelengths": 1.58, "electronic_permittivity": 2.5, "refractive_index_at_589_nm": 1.6, "birefringence_at_long_wavelengths": 0.007, "birefringence_at_589_nm": 0.007, "abbe_number": 41, "onset_of_direct_absorption_at_1_per_μm_eV": 5.46, "onset_above_band_gap_eV": 0.1, "onset_of_direct_absorption_at_10_per_μm_eV": 6.65, "direct_absorption_at_589_nm_per_μm": 0, "efficiency_of_an_ideal_solar_cell_0.5_μm_thick_by_direct_absorption_percent": 0.0}, "ground_state": {"method": "r²SCAN+rVV10", "program": "dft", "energy_above_hull_meV_per_atom": 60, "magnetic_order": "none"}, "notes_on_the_results": {"notes": ["Every transition is moved up by 0.70 eV, which makes the least direct gap 5.37 eV, as in HSE06. That is also its band gap.", "The transition across r²SCAN+rVV10's least direct gap, at Γ, is allowed: its Kane energy 2|p|²/m is 1.32 eV, as a mean over polarisations. Another strong transition lies only 0.09 eV higher, and isn't counted.", "Some polarisation reaches 1 per μm at 5.39 eV, and at 5.54 eV all of them do, a spread of 0.15 eV. The first polarisation lies at 7° from c and the last nearly perpendicular to the bc plane, 89° apart.", "Up to 12 eV, the mean ε₂, smoothed by 0.1 eV, has peaks of 3.2 at 8.3 eV and 3.5 at 10.7 eV.", "Spin–orbit coupling, which is left out, narrows the least direct gap by 0.14 eV, and may move the onsets by as much."]}, "run_times": {"this_property": ["HSE06 single point with band energies (16 atoms, 8 k-points, bands at 4 k-points): 20 s on 16 vCPUs (Intel Xeon).", "r²SCAN+rVV10 single point with independent-particle optics (16 atoms, 36 k-points, 160 bands, k·p interpolation between the k-points): 3.0 min on 4 vCPUs (Intel Xeon).", "r²SCAN+rVV10 single point with independent-particle optics (16 atoms, 36 k-points, 1 k-point for the optics, 52 empty bands): 24 s on 16 vCPUs (Intel Xeon).", "Together these used 24 vCPU-minutes."]}}